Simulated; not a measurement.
{"molecule": "AuF2", "what": "How gold difluoride ionises, takes up an electron and breaks into ions, in the gas", "formula": "AuF2", "about": "Each species is calculated as one molecule in vacuum, in its lowest form found. Molecules are chosen to fill series, and some have never been made.", "series": ["The ions of MF2, in the gas", "The ions of AuX2, in the gas", "The ions of AuFₙ, in the gas", "Ions by the loss of F from MF2, in the gas", "Ions by the loss of X from AuX2, in the gas", "Ions by the loss of F from AuFₙ, in the gas"], "method": {"program": "PySCF 2.15.1, with density fitting. Our own code converges most of its orbitals, by direct minimisation, moves the atoms, and does some of its sums in a faster order.", "structures": "Relaxed in ωB97X-D3(BJ) and def2-TZVP (def2-SVP on C and H past 12 atoms), with core potentials beyond Kr, and with diffuse s and p functions for an anion. Differences of its forces gave the harmonic vibrations. Hirshfeld's charges and spins rest on spherical, spin-restricted Hartree–Fock atoms in their ground configurations, with fractional fillings.", "search": "A neutral's shapes, conformers and spins were searched with the learned potential OrbMol-v2, and then with DFT. Each ion was relaxed in its likely spins, first in def2-SVP, from the neutral's structure, from forms that the potential proposed and, with up to 8 atoms, from stretched and bent ones. It's the lowest form that any start reached, even if its bonds changed. Other isomers weren't searched for, and may lie lower.", "energies": "Differences of single points on those structures, with all electrons and scalar relativity (X2C), in x2c-TZVPPall with diffuse s, p and d functions (on H, x2c-TZVPall with a diffuse s). Each electronic state is the lowest found in ωB97X-D3(BJ), and the other methods start from it. Open shells are unrestricted, and so is a singlet where that was found to lower it. The main method is ωB97M-V, whose VV10 term is added after convergence, and B2GP-PLYP is a double hybrid. Each species has the spin that is lowest in ωB97M-V, unless all three other functionals put another lower. PBE0, and r²SCAN more so, tend to spread a hole or an extra electron too widely, which makes such ions too stable. An anion counts only if it holds its electron, in ωB97M-V and at its own structure, since the energy of one that doesn't depends on the basis.", "CCSD(T)": "On BHandHLYP's determinant of the same state, in x2c-QZVPPall with diffuse s to f functions (on H, x2c-TZVPPall with diffuse s and p). The empty orbitals are cut to the natural ones with fillings over about 10⁻⁴, and MP2 adds the rest. The valence is correlated, with the outer core of groups 1 to 12 and the filled d shell of groups 13 and 14. It isn't extrapolated to a complete basis.", "shared_terms": "Every method's value includes the same spin–orbit shift, from two-component X2C with Boettger's screening, in a split-valence basis, with 30% exact and 70% non-collinear Slater exchange, whose spin part is scaled where a transition metal's spin would otherwise change. In tests that scaling itself lowered a state by up to 0.14 eV (2% of an ionisation energy), and which states had it isn't recorded. The shift can also miss much of a degenerate level's lowering, which matters most in small radicals of heavy metals. Adiabatic values and thresholds are for 0 K, with the same unscaled zero-point energies. Vertical ones have none. An affinity is positive where the anion lies below the neutral.", "neutrals_whose_search_was_refined_in_PBE0-D3(BJ)_in_dft": ["AuF"]}, "checks_against_measurements": ["On 24 measured vertical ionisation energies of transition metals' compounds (d⁰ and d¹⁰ halides and oxides, metallocenes and two carbonyls), ωB97M-V is off by a mean of 0.22 eV (2.3%), which passes the limit of 5% that was set beforehand, as do its trends. It had no case like this one, so this counts as unchecked.", "On 23 measured adiabatic ionisation energies of transition metals' compounds (small oxides, carbonyls, Cp compounds and three monofluorides), ωB97M-V is off by a mean of 0.22 eV (2.9%), which passes the limit of 5% that was set beforehand, as do its trends. It had no case like this one, so this counts as unchecked.", "On 36 measured adiabatic electron affinities of transition metals' compounds (mostly oxides and carbonyls, with only two halides), ωB97M-V is off by a mean of 0.20 eV (9.8%), which passes the limit of 12% that was set beforehand, as do its trends. It had no case like this one, so this counts as unchecked.", "On 14 measured vertical detachment energies (two thirds of them of metal halides' closed-shell anions), ωB97M-V is off by a mean of 0.13 eV (2.7%), but that is too few to judge. It gave no value for 1 more. Its mean signed error is -2.0%, and its largest is 0.22 eV. Its differences between related molecules are 17% off, and 5 of the 5 that are clearly not zero have the right sign. The other methods' mean errors are PBE0-D3(BJ) 11.1% on 14, r²SCAN-D4 15.0% on 14, B2GP-PLYP-D3(BJ) 5.4% on 14, CCSD(T) 1.2% on 14.", "On 16 measured thresholds of dissociative ionisation (of halomethanes, three hydrides and three carbonyls), ωB97M-V is off by a mean of 0.25 eV (2.1%), which passes the limit of 3% that was set beforehand, as do its trends. It had no case like this one, so this counts as unchecked.", "Vertical affinities and the other thresholds have no check of their own."], "check_of_the_search": "120 of these molecules, of up to 25 atoms, were drawn at random and calculated again from other starts, with twice the search. Of 63 main-group ones, 59 kept their ionisation energies and adiabatic affinity within 0.05 eV (about 0.5% of an ionisation energy), and in 1 a value changed by over 0.2 eV or only one search found the ion. Of 57 with a transition metal, 54 kept their ionisation energies and adiabatic affinity within 0.05 eV (about 0.5% of an ionisation energy), and in none a value changed by over 0.2 eV or only one search found the ion.", "check_in_a_second_code": "Psi4 1.11 repeated ωB97M-V's single points for 56 small molecules drawn at random, from its own first guess and with no search for the electronic state. Of 99 adiabatic ionisation energies and affinities, 88 agree within 0.02 eV (about 0.2% of an ionisation energy, or 1% of an affinity), and 9 differ by over 0.1 eV. In 8 of those Psi4's total energies are the higher, as they would be if it stopped in a higher state. The median difference is 0.3 meV. ", "doubts": ["Some of these results are doubtful; see the notes after them."], "ionisation": {"vertical_ionisation_energy": {"eV": {"ωB97M-V": 12.2, "PBE0-D3(BJ)": 12.05, "r²SCAN-D4": 12.0, "B2GP-PLYP-D3(BJ)": 12.16, "CCSD(T)": 12.21}, "agreement": "They agree on its sign, and span 0.21 eV (2% of ωB97M-V's).", "of_which_eV": {"spin–orbit": -0.13}}, "adiabatic_ionisation_energy": {"eV": {"ωB97M-V": 12.05, "PBE0-D3(BJ)": 11.91, "r²SCAN-D4": 11.9, "B2GP-PLYP-D3(BJ)": 12.02, "CCSD(T)": 12.07}, "agreement": "They agree on its sign, and span 0.17 eV (1% of ωB97M-V's).", "of_which_eV": {"zero-point": 0.01, "spin–orbit": -0.2}}, "the_ion's_relaxation_from_the_neutral's_structure_in_ωB97M-V_eV": -0.09, "the_orbital_that_is_emptied_in_ωB97M-V": {"percent_on": {"F 2p": 62, "Au 5d": 38}, "rms_radius_Å": 1.7, "without_that_electron_it_is_a": "triplet"}}, "attachment": {"vertical_electron_affinity": {"eV": {"ωB97M-V": 4.07, "PBE0-D3(BJ)": 3.96, "r²SCAN-D4": 3.74, "B2GP-PLYP-D3(BJ)": 4.27, "CCSD(T)": 4.37}, "agreement": "They agree on its sign, and span 0.63 eV (15% of ωB97M-V's).", "of_which_eV": {"spin–orbit": -0.29}}, "adiabatic_electron_affinity": {"eV": {"ωB97M-V": 4.23, "PBE0-D3(BJ)": 4.06, "r²SCAN-D4": 3.85, "B2GP-PLYP-D3(BJ)": 4.38, "CCSD(T)": 4.48}, "agreement": "They agree on its sign, and span 0.63 eV (15% of ωB97M-V's).", "of_which_eV": {"zero-point": 0.01, "spin–orbit": -0.31}}, "anion's_vertical_detachment_energy": {"eV": {"ωB97M-V": 4.45, "PBE0-D3(BJ)": 4.4, "r²SCAN-D4": 4.15, "B2GP-PLYP-D3(BJ)": 4.66, "CCSD(T)": 4.66}, "agreement": "They agree on its sign, and span 0.51 eV (11% of ωB97M-V's).", "of_which_eV": {"spin–orbit": -0.28}}, "the_ion's_relaxation_from_the_neutral's_structure_in_ωB97M-V_eV": -0.17, "the_extra_electron's_orbital_in_the_relaxed_anion_in_ωB97M-V": {"percent_on": {"Au 5d": 48, "Au 6s": 40, "F 2p": 10}, "rms_radius_Å": 1.4, "without_that_electron_it_is_a": "doublet"}}, "breaking": {"a_threshold_is": "The least energy that an electron has to bring, for two parts at rest in their lowest forms. An ion can appear later than that, since no barrier or rate of breaking is calculated, and attachment happens only at the molecule's resonances, which aren't calculated either. A negative threshold means that the step gives out energy. To break a bond into neutrals or an ion pair, an electron usually has to excite the molecule first, which can take several eV more than the energy given. Only the breaks that are listed were calculated, and another, such as one within a ligand or the loss of H2 or HX, may need less.", "breaks": [{"parts": [{"species": "AuF", "name": "gold monofluoride", "spins": {"AuF": "singlet", "AuF⁺": "doublet", "AuF⁻": "doublet"}, "in_ωB97M-V_eV": {"adiabatic ionisation energy": 10.77, "adiabatic electron affinity": 2.04}}, {"species": "F", "name": "fluorine atom", "spins": {"F": "doublet", "F⁺": "triplet", "F⁻": "singlet"}, "in_ωB97M-V_eV": {"adiabatic ionisation energy": 17.43, "adiabatic electron affinity": 3.34}}], "thresholds": [{"bond dissociation energy at 0 K": "AuF2 → AuF + F", "eV": {"ωB97M-V": 2.98, "PBE0-D3(BJ)": 3.1, "r²SCAN-D4": 3.61, "B2GP-PLYP-D3(BJ)": 2.91, "CCSD(T)": 2.85}, "agreement": "They agree on its sign, and span 0.76 eV (26% of ωB97M-V's).", "of_which_eV": {"zero-point": -0.06, "spin–orbit": 0.35}}, {"dissociative ionisation": "e⁻ + AuF2 → AuF⁺ + F + 2 e⁻", "eV": {"ωB97M-V": 13.75, "PBE0-D3(BJ)": 13.92, "r²SCAN-D4": 14.5, "B2GP-PLYP-D3(BJ)": 13.92, "CCSD(T)": 13.84}, "agreement": "They agree on its sign, and span 0.75 eV (5% of ωB97M-V's).", "of_which_eV": {"zero-point": -0.06, "spin–orbit": 0.12}, "dissociation_energy_of_AuF2⁺_into_these_in_ωB97M-V_eV": 1.7}, {"dissociative ionisation": "e⁻ + AuF2 → AuF + F⁺ + 2 e⁻", "eV": {"ωB97M-V": 20.41, "PBE0-D3(BJ)": 20.53, "r²SCAN-D4": 21.13, "B2GP-PLYP-D3(BJ)": 20.28, "CCSD(T)": 20.18}, "agreement": "They agree on its sign, and span 0.95 eV (5% of ωB97M-V's).", "of_which_eV": {"zero-point": -0.06, "spin–orbit": 0.35}, "dissociation_energy_of_AuF2⁺_into_these_in_ωB97M-V_eV": 8.36}, {"dissociative attachment": "e⁻ + AuF2 → AuF⁻ + F", "eV": {"ωB97M-V": 0.94, "PBE0-D3(BJ)": 0.93, "r²SCAN-D4": 1.26, "B2GP-PLYP-D3(BJ)": 0.72, "CCSD(T)": 0.65}, "agreement": "They agree on its sign, and span 0.61 eV (65% of ωB97M-V's).", "of_which_eV": {"zero-point": -0.07, "spin–orbit": 0.34}, "dissociation_energy_of_AuF2⁻_into_these_in_ωB97M-V_eV": 5.17}, {"dissociative attachment": "e⁻ + AuF2 → AuF + F⁻", "eV": {"ωB97M-V": -0.36, "PBE0-D3(BJ)": -0.12, "r²SCAN-D4": 0.32, "B2GP-PLYP-D3(BJ)": -0.44, "CCSD(T)": -0.49}, "agreement": "They disagree on its sign, and span 0.81 eV (225% of ωB97M-V's).", "of_which_eV": {"zero-point": -0.06, "spin–orbit": 0.35}, "dissociation_energy_of_AuF2⁻_into_these_in_ωB97M-V_eV": 3.87}, {"ion pair": "e⁻ + AuF2 → AuF⁺ + F⁻ + e⁻", "eV": {"ωB97M-V": 10.41, "PBE0-D3(BJ)": 10.7, "r²SCAN-D4": 11.21, "B2GP-PLYP-D3(BJ)": 10.57, "CCSD(T)": 10.49}, "agreement": "They agree on its sign, and span 0.80 eV (8% of ωB97M-V's).", "of_which_eV": {"zero-point": -0.06, "spin–orbit": 0.12}}]}], "notes": ["In ωB97M-V the lowest dissociative ionisation here is e⁻ + AuF2 → AuF⁺ + F + 2 e⁻, at 13.75 eV. It's the lowest in the other methods too.", "In ωB97M-V the lowest dissociative attachment here is e⁻ + AuF2 → AuF + F⁻, at -0.36 eV. It's the lowest in the other methods too."]}, "structures": [{"species": "AuF2", "spin": "doublet", "⟨S²⟩_in_ωB97M-V": 0.75, "starts_relaxed": {"by the learned potential": 8, "by DFT": 5}, "in_ωB97X-D3(BJ)": {"parts": [{"part": "Au", "count": 1, "Hirshfeld_charge_e": 0.6, "Hirshfeld_spin": 0.69}, {"part": "F", "count": 2, "distances_Å": {"Au–F": 1.889}, "Hirshfeld_charge_e": -0.3, "Hirshfeld_spin": 0.15}], "angles_degrees": {"F–Au–F": [180]}, "zero_point_energy_eV": 0.092, "harmonic_wavenumbers_cm⁻¹": "134 137 535 676", "atoms_Å": "Au 0.000 0.000 0.000; F -1.589 0.392 0.942; F 1.584 -0.402 -0.946"}}, {"species": "AuF2⁺", "spin": "triplet", "⟨S²⟩_in_ωB97M-V": 2.01, "spins_relaxed": ["singlet", "triplet", "quintet"], "electronic_energies_of_other_low_spins_over_this_one_eV": {"singlet": {"ωB97M-V": 0.14, "PBE0-D3(BJ)": 0.11, "r²SCAN-D4": 0.06, "B2GP-PLYP-D3(BJ)": 0.12, "note": "This is a mixture of spins (⟨S²⟩ is 1.01 in ωB97M-V), so the pure singlet's gap may differ much. It's probably about twice as large."}}, "starts_relaxed": {"by the learned potential": 48, "by DFT": 13}, "in_ωB97X-D3(BJ)": {"parts": [{"part": "Au", "count": 1, "Hirshfeld_charge_e": 1.18, "Hirshfeld_spin": 1.25}, {"part": "F", "count": 2, "distances_Å": {"Au–F": 1.838}, "Hirshfeld_charge_e": -0.09, "Hirshfeld_spin": 0.38}], "angles_degrees": {"F–Au–F": [180]}, "zero_point_energy_eV": 0.098, "harmonic_wavenumbers_cm⁻¹": "100 132 671 683", "atoms_Å": "Au 0.000 0.000 0.000; F -1.543 0.372 0.928; F 1.543 -0.373 -0.928"}}, {"species": "AuF2⁻", "spin": "singlet", "starts_relaxed": {"by the learned potential": 20, "by DFT": 6}, "in_ωB97X-D3(BJ)": {"parts": [{"part": "Au", "count": 1, "Hirshfeld_charge_e": -0.03}, {"part": "F", "count": 2, "distances_Å": {"Au–F": 1.99}, "Hirshfeld_charge_e": -0.48}], "angles_degrees": {"F–Au–F": [180]}, "zero_point_energy_eV": 0.084, "harmonic_wavenumbers_cm⁻¹": "173 174 489 524", "atoms_Å": "Au 0.000 0.000 0.000; F -1.666 0.401 1.012; F 1.666 -0.401 -1.012"}}], "notes_on_the_results": {"doubts": ["The spin–orbit shift, which is only rough for a transition metal's ions, is 0.35 eV for e⁻ + AuF2 → AuF + F⁻ (and over 0.3 eV for the adiabatic electron affinity and 3 more thresholds).", "In B2GP-PLYP-D3(BJ), AuF2 slid away from the electronic state that it started in.", "The lowest state of AuF2⁺ at the neutral's structure differs from the neutral's by more than one electron's orbital, so a spectrum's first strong band may be another's.", "In r²SCAN-D4, AuF2 at the anion's structure slid away from the electronic state that it started in."]}, "run_times": ["search over shapes, conformers and spins, with the learned potential OrbMol-v2 (3 atoms): 14 s on 4 vCPUs (AMD EPYC).", "ωB97X-D3(BJ) relaxations of a neutral species, with its vibrations, and its single points in four functionals and with spin–orbit coupling, and its ions at that structure, its Hartree–Fock orbitals and its dipole in small fields, in PySCF, 3 runs (1 to 3 atoms): 14 to 346 s each on 4 vCPUs (AMD EPYC).", "CCSD(T) in a quadruple-zeta basis, in PySCF, 6 runs (3 atoms): 75 to 270 s each on 16 vCPUs (AMD EPYC, Intel Xeon).", "search over the ions' shapes, conformers and spins, with the learned potential OrbMol-v2 (3 atoms): 27 s on 4 vCPUs (AMD EPYC).", "ωB97X-D3(BJ) relaxations of a cation, with its vibrations, and its single points in four functionals and with spin–orbit coupling, in PySCF, 3 runs (1 to 3 atoms): 10 to 398 s each on 4 vCPUs (AMD EPYC).", "ωB97X-D3(BJ) relaxations of an anion, with its vibrations, and its single points in four functionals and with spin–orbit coupling, in PySCF, 3 runs (1 to 3 atoms): 13 to 289 s each on 4 vCPUs (AMD EPYC).", "CCSD(T) in a quadruple-zeta basis, in PySCF, 3 runs (2 atoms): 80 to 177 s each on 8 vCPUs (AMD EPYC, Intel Xeon).", "CCSD(T) in a quadruple-zeta basis, in PySCF, 3 runs (1 atoms): 7 to 8 s each on 4 vCPUs (AMD EPYC)."]}